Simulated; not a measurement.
{"formula": "TbYbS3", "space_group": "Cmcm", "property": "magnetic ground state among collinear orders", "method": {"name": "r²SCAN", "program": "our DFT code", "known_error": "On compounds of Ce, Yb and the actinides in our tests, it told rightly whether a magnet has a net moment or is an antiferromagnet in 29 of 41, and gave moments to 30 of 43 that have no magnetic order. Its competing phases and elements may have used any of our builds. Put on one zero, their energies agreed within 0.13 meV per atom in nine of ten, but about one magnetic run in fifty ended in another state."}, "notes": ["The moments are spins alone, and a site's is that within a sphere whose radius is about 0.4 of its atom's shortest bond.", "The values with spin–orbit coupling rest on a further run, with no atom moved and the spins started along c. All the others leave it out. That run, and the one without it on the same k-points, are VASP's in r²SCAN, since our DFT code can't add it with our PAW files that hold 4f electrons in the core. VASP's hold them there too.", "Tb is calculated as trivalent, with its 4f electrons held in the core, so their moment and levels are left out. Its PAW file is pslibrary's, regenerated with an added f projector that was set by agreement with VASP.", "r²SCAN binds trivalent Yb too weakly, by about 0.6 eV for each Yb atom beyond its usual error, and divalent YbCl₂ by 0.4, in our tests against measurement. It also puts Yb's filled 4f levels too high, which narrows the gap of a compound of divalent Yb or closes it.", "Beside the open 4f shell of trivalent Ce, Eu or Yb, the gap in r²SCAN usually opens at the 4f levels, and was 4 to 8 times too narrow in our tests on five oxides.", "The ground state's values with spin–orbit coupling are our DFT code's without it, plus the changes that VASP finds in r²SCAN, since our DFT code can't add it with our PAW files that hold 4f electrons in the core."], "caution": "Some of these results are doubtful; see the notes after them.", "values": {"magnetic_order_without_the_4f_moments_of_Tb": "antiferromagnetic", "kind_of_order_is_decided_in_this_method": true, "net_moment_without_the_4f_moments_of_Tb_μB_per_formula_unit": 0.0, "site_moments_without_the_4f_moments_of_Tb_μB": {"Yb": [0.71, -0.71]}, "with_spin_orbit": {"sizes_of_spin_moments_without_the_4f_moments_of_Tb_μB": {"Yb": 0.62}}, "without_it_on_the_same_k_points": {"sizes_of_spin_moments_without_the_4f_moments_of_Tb_μB": {"Yb": 0.71}}, "list_of_orders": [{"order": "the ground state's order (spins opposed in all of the Yb–Yb pairs at 3.80 Å, all at 4.70 Å and half at 6.53 Å)", "energy_meV_per_magnetic_atom": -18.1}, {"order": "spins opposed in all of the Yb–Yb pairs at 3.80 Å, half at 4.70 Å and half at 6.53 Å", "energy_meV_per_magnetic_atom": -15.6}, {"order": "spins opposed in all of the Yb–Yb pairs at 3.80 Å, none at 4.70 Å and half at 6.53 Å", "energy_meV_per_magnetic_atom": -14.4}, {"order": "spins opposed in none of the Yb–Yb pairs at 3.80 Å, all at 4.70 Å and all at 6.53 Å", "energy_meV_per_magnetic_atom": -5.9}, {"order": "parallel spins", "energy_meV_per_magnetic_atom": 0}]}, "structure": {"cell": {"a": 3.8, "b": 12.503, "c": 9.406}, "sites": [["Tb", "4c", 0, 0.2509, 0.25], ["Yb", "4a", 0, 0, 0], ["S", "4c", 0, 0.9062, 0.25], ["S", "8f", 0, 0.3547, 0.5702]], "relaxed_in": "r²SCAN", "starting_structure": "a guess, made by putting other elements into another crystal's structure, and relaxing or resizing it with learned potentials"}, "ground_state": {"method": "r²SCAN", "program": "our DFT code", "energy_above_hull_meV_per_atom": 34}, "notes_on_the_results": {"notes": ["By their coarse meshes of k-points, the list's energies can be several meV off.", "Spins are opposed in all of the Yb–Yb pairs at 3.80 Å and in all at 4.70 Å. The spins form alternating (112) layers, 2.9 Å apart.", "This is the lowest state found from ten collinear starts. The list's distances and energies, per Yb, are from rougher runs with fewer k-points, on the structure relaxed from parallel spins. With the full k-points, and relaxed only where that promised a gain, this state lies 17.3 meV per Yb below parallel spins. Relaxing this order promised next to no gain, so its structure is the one to which the parallel start relaxed. The list leaves out further states, from −3.6 up."]}}